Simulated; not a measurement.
{"formula": "RbTlIn2I6", "space_group": "R3", "property": "Bader charges", "method": {"name": "r²SCAN+rVV10, with Bader's analysis of the density", "program": "our DFT code", "known_error": "In our tests on over 100 crystals, our DFT code's and VASP's mean charges of an element differed by 0.01 e in the median, and by about 0.3 e at most, in perchlorates, where our DFT code's match a calculation with all the electrons."}, "notes": ["Sites are numbered by element in the order of the structure's list, and are given only where an element's atoms differ by 0.05 e or more.", "A Bader charge is not an oxidation state: in a salt it's usually smaller, and in an alloy it also counts how the atoms share the space.", "Our own script averages the atoms' charges, and gives any maximum of the density on a bond between two like atoms of a non-metal or metalloid to those atoms.", "The values leave out spin–orbit coupling.", "The remaining notes are on the crystal's structure and ground state.", "Without spin–orbit coupling, the gap in r²SCAN+rVV10 of a halide of Tl or Pb is typically about 10% too narrow."], "caution": "The crystal's structure or ground state is in some doubt; see the notes after the results.", "values": {"mean_charges_e": {"Rb": 0.86, "Tl": 0.65, "In": 0.93, "I": -0.56}, "charges_of_unlike_sites_e": {"In1": 0.69, "In2": 1.18}, "mean_basin_volumes_Å3": {"Rb": 32.8, "Tl": 37.4, "In": 23.4, "I": 51.8}}, "structure": {"cell": {"a": 8.697, "c": 19.746}, "sites": [["Rb", "3a", 0, 0, 0], ["Tl", "3a", 0, 0, 0.5355], ["In", "3a", 0, 0, 0.2545], ["In", "3a", 0, 0, 0.7564], ["I", "9b", -0.0315, 0.4004, 0.0022], ["I", "9b", 0.0575, 0.7543, 0.839]], "relaxed_in": "r²SCAN+rVV10", "starting_structure": "a calculated one from the Alexandria database"}, "ground_state": {"method": "r²SCAN+rVV10", "program": "our DFT code", "energy_above_hull_meV_per_atom": 54, "magnetic_order": "none"}, "notes_on_the_results": {"notes": ["The remaining notes are on the crystal's structure and ground state.", "The crystal's relaxation moved far from the starting structure."]}, "run_times": {"this_property": ["Our DFT code, r²SCAN+rVV10 single point with Bader charges (10 atoms, 98 k-points): 56 s on 4 vCPUs (Intel Xeon)."]}}